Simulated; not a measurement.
{"formula": "ScMnZn4", "space_group": "F-43m", "property": "relaxed structure and formation energy", "method": {"name": "r²SCAN", "program": "dft", "known_error": "On magnetic metals in our tests, it missed measured formation enthalpies by 0.08 eV per atom and volumes by 2% on average. Its competing phases and elements may have used any of our builds. Put on one zero, their energies agreed within 0.13 meV per atom in nine of ten, but about one magnetic run in fifty ended in another state."}, "notes": ["A learned potential took the relaxation's first steps, and DFT finished it. No distortion of lower symmetry was looked for, except any that an order of spins or orbitals brings, so the crystal may be unstable against one.", "The hull is built from a list of measured and predicted phases of these elements, in the same method. Most of those were relaxed by a learned potential and then loosely by DFT, which in a few left the potential's cell as it was.", "In our tests the cohesive energies of 22 transition metals missed by 0.4 eV per atom on average, and a compound carries its elements' errors in proportion.", "The states at the Fermi level are averaged over about 0.1 eV.", "The formation energy is relative to hcp Sc (ferromagnetic in r²SCAN, unlike the real metal; the moments lower that metal by about 40 meV per Sc atom), antiferromagnetic δ-Mn (lower in r²SCAN than its usual form) and hcp Zn.", "Our list of phases has no other structure of this formula, so none was compared.", "r²SCAN can give a metal moments that are too large, or that the real one lacks, and can choose the wrong order."], "caution": "Some of these results are doubtful; see the notes after them.", "values": {"formation_energy_eV_per_atom": -0.252, "energy_above_hull_meV_per_atom": 24, "cohesive_energy_eV_per_atom": 2.44, "band_gap_eV": 0.0, "states_at_fermi_level_per_eV_per_atom": 0.43, "unenhanced_sommerfeld_coefficient_mJ_per_K2_per_mol_of_atoms": 1.02, "density_g_per_cm3": 6.52, "volume_Å3_per_atom": 15.34, "magnetic_order": "antiferromagnetic", "kind_of_order_is_decided_in_this_method": true, "net_moment_μB_per_formula_unit": 0.0, "dimensions_of_bonding": 3, "is_polar": false, "nearest_neighbours_Å": {"Zn–Zn": 2.53, "Mn–Zn": 2.97, "Sc–Zn": 2.97}, "neighbours": {"Sc": "12 Zn at 2.97 Å and 4 Mn at 3.10 Å", "Mn": "12 Zn at 2.97 Å and 4 Sc at 3.10 Å", "Zn": "6 Zn (3 at 2.53 and 3 at 2.54 Å), 3 Mn at 2.97 Å and 3 Sc at 2.97 Å [icosahedron]"}, "lowest_mixture_of_other_formulas": [{"formula": "ScZn3", "space_group": "Pnma", "share_of_atoms": 0.667, "formation_energy_eV_per_atom": -0.359, "structure_is_by_analogy": true}, {"formula": "MnZn", "space_group": "Pm-3m", "share_of_atoms": 0.333, "formation_energy_eV_per_atom": -0.111, "structure_is_from": "the Materials Project"}], "energy_above_that_mixture_meV_per_atom": 24}, "structure": {"cell": {"a": 7.168}, "sites": [["Sc", "4a", 0, 0, 0], ["Mn", "4c", 0.25, 0.25, 0.25], ["Zn", "16e", 0.6249, 0.6249, 0.6249]], "relaxed_in": "r²SCAN", "before_relaxation": {"source": "a calculated one from the Alexandria database", "space_group": "F-43m", "cell": {"a": 7.166}, "sites": [["Sc", "4a", 0, 0, 0], ["Mn", "4c", 0.25, 0.25, 0.25], ["Zn", "16e", 0.6244, 0.6244, 0.6244]]}}, "notes_on_the_results": {"notes": ["In its magnetic order, a distortion strains the crystal by up to 0.5% and shifts atoms by up to 0.03 Å, which is averaged out in the structure that is given."]}, "run_times": {"relaxation_and_ground_state": ["The learned potential PET-OMat, first guess at the structure, which DFT may not use (6 atoms): 13 s on 4 vCPUs (AMD EPYC).", "r²SCAN single point, 2 runs (6 atoms, spin-polarised): 8 s (5×5×5 k-mesh) and 8 s (7×7×7 k-mesh, light settings) on 4 vCPUs (AMD EPYC).", "r²SCAN relaxation (6 atoms, 432 k-points, spin-polarised, 4 steps): 11 s on 4 vCPUs (AMD EPYC).", "r²SCAN relaxation (12 atoms, 242 k-points, spin-polarised, 5 steps): 14 s on 16 vCPUs (AMD EPYC).", "r²SCAN single point, 7 runs (spin-polarised): from 6 s (6 atoms, 7×7×7 k-mesh, light settings) to 23 s (12 atoms, 256 k-points, light settings) on 4 vCPUs, summing to 84 s.", "r²SCAN single point, 2 runs (spin-polarised): 10 s (12 atoms, 500 k-points) and 16 s (24 atoms, 128 k-points, light settings) on 16 vCPUs.", "r²SCAN single point with band energies (12 atoms, 500 k-points, bands at 150 k-points, spin-polarised): 18 s on 16 vCPUs (AMD EPYC).", "Together these used 24 vCPU-minutes."]}}